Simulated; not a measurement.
{"formula": "RbK4AuP2", "space_group": "P6_3/mmc", "property": "spin–orbit splittings at the band edges", "method": {"name": "r²SCAN with spin–orbit coupling", "program": "dft", "known_error": "In our tests on 11 semiconductors with no atom heavier than tellurium, r²SCAN's split-off energies were typically 5% under the measured ones (in Carrier and Wei, arXiv:cond-mat/0403409), while its gaps are usually too narrow, and its spin splittings have had only one test against measurement (Sakano et al., arXiv:1205.3005)."}, "notes": ["The bands, and so the gap, were made self-consistent with spin–orbit coupling, with no atom moved.", "The crystal has an inversion, which with time reversal keeps every level twofold, so no band's spins are split."], "caution": "The crystal's structure or ground state is in some doubt; see the notes after the results.", "values": {"r²SCAN_gap_without_the_coupling_eV": 0.89, "r²SCAN_gap_with_the_coupling_eV": 0.89, "valence_top_at": "M", "conduction_bottom_at": "Γ", "valence_spin_splitting_meV": 0, "valence_spin_splitting_coefficient_α_eV_Å": 0, "conduction_spin_splitting_meV": 0, "conduction_spin_splitting_coefficient_α_eV_Å": 0}, "structure": {"cell": {"a": 5.661, "c": 18.643}, "sites": [["Rb", "2c", "1/3", "2/3", 0.25], ["K", "4e", 0, 0, 0.1443], ["K", "4f", "1/3", "2/3", 0.0485], ["Au", "2d", "1/3", "2/3", 0.75], ["P", "4f", "1/3", "2/3", 0.6217]], "relaxed_in": "r²SCAN+rVV10", "starting_structure": "a calculated one, made by putting other elements into a structure from the Materials Project or the Crystallography Open Database and relaxing it with the learned potential PET-OMat"}, "ground_state": {"method": "r²SCAN+rVV10", "program": "dft", "energy_above_hull_meV_per_atom": 0, "magnetic_order": "none"}, "notes_on_the_results": {"notes": ["Without the coupling, neither edge is a threefold level that lies clear of the other bands, so no split-off energy is given.", "The remaining notes are on the crystal's structure and ground state.", "At its size, the gap in r²SCAN+rVV10 is typically 20 to 40% too narrow, by our tests, and can be under half the real one."]}, "run_times": {"this_property": ["r²SCAN single point, 2 runs (16 atoms): 23 s (32 k-points) and 32 s (98 k-points) on 4 vCPUs (Intel Xeon).", "r²SCAN single point with band energies (16 atoms, 72 k-points, bands at 47 k-points): 13 s on 16 vCPUs (Intel Xeon).", "r²SCAN single point with band energies (16 atoms, 72 k-points, bands at 8 k-points): 28 s on 4 vCPUs (Intel Xeon).", "r²SCAN+SOC single point with band energies (16 atoms, 50 k-points, with a search for the band edges over many further k-points): 23 s on 16 vCPUs (Intel Xeon).", "Together these used 15 vCPU-minutes."]}}